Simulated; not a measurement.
{"property": "XPS core-level shifts at a defect", "host": "hafnon, HfSiO₄", "formula": "HfSiO4", "space_group": "I4_1/amd", "defect": "Sn on a site of Hf", "symbol": "Sn_Hf(-2)", "charge": -2, "series": ["Core-level shifts of Sn in hafnon, HfSiO₄", "Core-level shifts of the host's atoms around a guest on a site of Hf in hafnon, HfSiO₄"], "method": "Every value is calculated by DFT, and not measured, in the plane-wave PAW program VASP 6.6.1. The cell has 180 sites, on a lattice from r²SCAN in our DFT code, with one mean-value k-point, a cutoff of 410 eV and the PAW files Hf_sv_GW, O, Si_GW and Sn_d. The start is the lowest state of this charge in an earlier search of many sites, shapes and spins, in r²SCAN and HSE06. Its relaxation is in the meta-GGA r²SCAN, as a closed shell. That state's bonds, charges and core levels are used to choose at most three atoms, within 5.5 Å of the defect. On that structure, r²SCAN, the screened hybrid HSE06 and the GGA PBEsol give each one's binding energy as the difference of two total energies (ΔSCF), without and with a whole core hole. Its electron leaves the cell, the valence electrons relax, and the atoms and the other core electrons are held. The hole has no spin, and there is no spin–orbit coupling. Such an energy holds a constant of the PAW file, so only its shift is given, from a reference in the same supercell. Our own code aligns each cell with the perfect one by its far atoms' core levels, and takes out the potential of a charged defect's images, as Kumagai and Oba's point charges (Phys. Rev. B 89, 195205) in the crystal's calculated static permittivity. Bader charges are from critic2, with the smooth valence density summed in the whole density's basins, so they can differ from all-electron ones. The warm-ups start from neutral atoms' density, which in a charged cell draws a harmless warning from VASP's mixer (BRMIX).", "definitions": "A positive shift is to a higher binding energy. It's that between two peaks of one sample, with one Fermi level, in the limit of few defects. A defect that moves the Fermi level also moves all the peaks together, which isn't counted. A charged defect's own potential is counted, with no screening by free carriers or by a nearby defect of the other sign. The initial-state part is from the Kohn–Sham core level in the ground state, and the screening part is the rest, which is negative where the electrons screen the hole better than at the reference. The final state is the one that an SCF with a closed shell reached, and there are no satellites, widths or intensities. Few atoms lie beside a dilute defect, so a shift doesn't show that its peak could be seen. A small v is a vacancy.", "lab_check": "This method missed its lab check, whose mark was a mean miss of 25%. On 36 shifts of a host's atom with one or two known bonds changed, r²SCAN's mean miss was 0.63 eV, or 56% of the measured shifts' mean size (59% in HSE06 and 52% in PBEsol). Of the 34 that were measured at 0.3 eV or more, it gave 33 the right sign and 1 almost no shift, but it gave the smaller shift of Si–H in silicon the wrong sign. All are lines of O, C, Si, Ge or As, so no metal's line was checked, and none was measured at a lone defect in a bulk crystal. They are of the same bond at a surface, at an interface or in a film, where its strain, screening and charge differ. Our shift was too large in 13 of the 14 where our defect was charged (mostly O–H), and too small in 15 of the 22 where it was neutral. On 6 shifts between two forms of a guest, mostly in heavily doped or implanted samples, r²SCAN's mean miss was 2.55 eV (89%), with every sign right. Most of that miss is from two shifts in SiO₂ between forms of opposite charge, which it made about 2.5 times too large.", "known_error": "In our tests in r²SCAN, a cell about twice as large moved 35 shifts at 16 charged defects by a mean 0.02 eV (1.5% of their mean size) and at most 0.08, and 12 shifts at 6 neutral ones by a mean 0.04 eV (6%) and at most 0.15, at a deep defect in silicon. A cutoff of 600 eV with harder PAW files for the light elements moved 20 shifts by a mean 0.01 eV (0.7%). Like atoms' core levels in the perfect cells differ by up to 0.04 eV, and mostly by under 0.01, so a shift of under 0.1 eV means little. Searching 47 defects again, with three times the random moves, found a state that was over 0.1 eV lower at 5 of their 154 stable charges (3%), all in oxides.", "notes": ["In our tests on a few gas molecules, the frozen core of this PAW file for Si made Si 2p shifts about 10% larger than all-electron ΔSCF's in PySCF with bonds to F or Cl, and about 20% with bonds to O."], "lines": [{"line": "Sn 3d", "atom": "Sn1", "which": "the defect's own Sn", "neighbours_in_r²SCAN": "8 O at 2.31 to 2.51 Å", "Bader_charge_in_r²SCAN_e": 1.61, "against": "the line of Sn_Hf(0) in the same crystal", "shift_eV": {"r²SCAN": -3.42, "HSE06": -3.47, "PBEsol": -3.14}, "agreement_between_methods": "The three methods agree on the sign. They span 0.33 eV, or 10% of their mean size.", "parts_in_r²SCAN_eV": {"initial_state": -3.36, "screening": -0.06}, "alignment_and_images_included_in_r²SCAN_eV": -0.53, "reference_sites_in_r²SCAN": [{"neighbours": "8 O at 2.09 to 2.29 Å", "Bader_charge_e": 2.67}]}, {"line": "O 1s", "atom": "O5", "which": "the O whose bonds the defect changes most, or one of several such, which is on or near a site of its own, 2.3 Å from the nearest part of the defect", "neighbours_in_r²SCAN": "1 Si at 1.60 Å, 1 Hf at 2.10 Å and 1 Sn at 2.31 Å", "Bader_charge_in_r²SCAN_e": -1.49, "against": "the line of O in the perfect crystal", "shift_eV": {"r²SCAN": -1.36, "HSE06": -1.37, "PBEsol": -1.29}, "agreement_between_methods": "The three methods agree on the sign. They span 0.08 eV, or 6% of their mean size.", "parts_in_r²SCAN_eV": {"initial_state": -1.25, "screening": -0.11}, "alignment_and_images_included_in_r²SCAN_eV": -0.5, "reference_sites_in_r²SCAN": [{"neighbours": "1 Si at 1.62 Å and 2 Hf at 2.12 to 2.26 Å", "Bader_charge_e": -1.48}]}, {"line": "Si 2p", "atom": "Si11", "which": "of the Si at and around the defect, the one with the largest initial-state shift, which is on or near a site of its own, 3.0 Å from the nearest part of the defect", "neighbours_in_r²SCAN": "4 O at 1.60 to 1.64 Å", "Bader_charge_in_r²SCAN_e": 3.19, "against": "the line of Si in the perfect crystal", "shift_eV": {"r²SCAN": -0.88, "HSE06": -0.9, "PBEsol": -0.85}, "agreement_between_methods": "The three methods agree on the sign. They span 0.05 eV, or 6% of their mean size.", "parts_in_r²SCAN_eV": {"initial_state": -0.85, "screening": -0.03}, "alignment_and_images_included_in_r²SCAN_eV": -0.49, "reference_sites_in_r²SCAN": [{"neighbours": "4 O at 1.62 Å", "Bader_charge_e": 3.19}]}], "structure_in_r²SCAN": {"shape": "One Sn lies on an 8-fold site of Hf, with 8 O at 2.31 to 2.51 Å.", "largest_force_eV_per_Å": 0.02, "triplet_above_the_closed_shell_at_this_structure_and_k_point_eV": 2.98, "nearest_and_most_shifted_atoms": {"columns": "atom, x, y and z (Å from the defect's middle), Bader charge (e), and initial-state shift (eV; Hf 4f, O 1s, Si 2p and Sn 3d) from its own site in the perfect crystal, or for one of the defect's own atoms from its reference", "rows": ["Sn1 0.000 0.000 0.000 +1.61 -3.36", "O2 -2.283 -0.008 0.351 -1.49 -1.25", "O3 0.007 -2.284 -0.351 -1.49 -1.25", "O4 -0.010 2.284 -0.352 -1.49 -1.25", "O5 2.285 0.007 0.351 -1.49 -1.25", "O6 -0.001 -1.325 2.134 -1.50 -1.09", "O7 0.002 1.325 2.135 -1.50 -1.09", "O8 -1.325 0.002 -2.135 -1.50 -1.09", "O9 1.326 -0.002 -2.136 -1.50 -1.09", "Si10 0.000 0.000 3.039 +3.19 -0.85", "Si11 0.000 0.000 -3.039 +3.19 -0.85", "Hf12 -0.001 3.275 1.500 +2.72 -0.71", "Hf13 0.001 -3.275 1.500 +2.72 -0.71", "Hf14 -3.275 -0.001 -1.501 +2.72 -0.71", "Hf15 3.276 0.001 -1.501 +2.72 -0.72", "Si16 -3.393 -0.003 1.497 +3.18 -0.78"]}, "references": {"Sn_Hf(0)": "One Sn lies on an 8-fold site of Hf, with 8 O at 2.09 to 2.29 Å."}, "primitive_cell_Å": ["3.2906 3.2906 2.9854", "-3.2906 -3.2906 2.9854", "3.2906 -3.2906 -2.9854"], "supercell_matrix": [[3, 1, 1], [-1, 0, 2], [-2, -3, -2]], "nearest_image_Å": 13.7}, "run_times": ["r²SCAN relaxation in VASP, with core levels and a triplet's single point, 2 runs (180 atoms): 1,606 to 2,096 s each on 16 vCPUs (AMD EPYC).", "r²SCAN relaxation of the perfect cell in VASP, with core levels (180 atoms): 632 s on 16 vCPUs (AMD EPYC).", "r²SCAN single point in VASP, and its Bader charges in critic2, 3 runs (180 atoms): 331 to 513 s each on 16 vCPUs (AMD EPYC, Intel Xeon).", "r²SCAN single points without a core hole and with each, in VASP, from a semilocal warm-up, 4 runs (180 atoms): 845 to 1,181 s each on 16 vCPUs (AMD EPYC, Intel Xeon).", "HSE06 single point without a core hole, in VASP, from a semilocal warm-up, 3 runs (180 atoms): 2,475 to 2,988 s each on 16 vCPUs (AMD EPYC, Intel Xeon).", "HSE06 single point with a core hole, in VASP, from a semilocal warm-up, 6 runs (180 atoms): 2,060 to 2,791 s each on 16 vCPUs (AMD EPYC).", "PBEsol single points without a core hole and with each, in VASP, from a semilocal warm-up, 4 runs (180 atoms): 499 to 1,257 s each on 16 vCPUs (AMD EPYC).", "PBEsol single point without a core hole, in VASP, from a semilocal warm-up (180 atoms): 259 s on 16 vCPUs (AMD EPYC)."]}